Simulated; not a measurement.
{"formula": "Ca2LaCu2GaO7", "space_group": "P1", "property": "electric field gradients and quadrupole couplings", "method": {"name": "r²SCAN+U (U = 3 eV on Cu)", "program": "dft", "known_error": "In our tests on 74 crystals, none a known magnet or with a U, 83 quadrupole couplings lay typically 10% from the measured ones, but small ones can be far off, and in four salts with nearly degenerate d orbitals Fe's Mössbauer splittings were mostly 1.6 to 3 times too large."}, "notes": ["The gradients are for atoms at rest. Vzz is the tensor's principal value of largest size. A coupling is the size of eQVzz/h, for the isotope's tabulated quadrupole moment Q (Stone, IAEA, INDC(NDS)-0833, 2021). A site's number counts its element's sites in the structure's order.", "The gradients are those of the magnetic state, whose order, uneven filling of the orbitals or slight distortion can give a site a gradient or an asymmetry that the structure's symmetry forbids. Where it makes a site's atoms differ, the largest is given. An NQR line leaves out the hyperfine field of that order, which would split it.", "The remaining notes are on the crystal's structure and ground state.", "In our tests on ten oxides and oxychlorides of divalent Cu, the gap in r²SCAN with a U missed measured ones by 0.4 eV on average, and was from 1.0 too narrow to 0.4 too wide.", "r²SCAN+U can choose the wrong magnetic order, or give one to a crystal that really has none."], "caution": "Some of these results are doubtful; see the notes after them.", "structure": {"cell": {"a": 5.39, "b": 5.532, "c": 11.711, "alpha": 77.3, "beta": 77.09, "gamma": 89.91}, "sites": [["Ca", "1a", 0, 0, 0], ["Ca", "1a", 0.154, 0.0984, 0.7139], ["Ca", "1a", 0.4988, 0.4294, 0.0025], ["Ca", "1a", 0.8082, 0.8102, 0.3922], ["La", "1a", 0.3163, 0.2518, 0.4015], ["La", "1a", 0.6674, 0.6139, 0.7043], ["Cu", "1a", 0.0879, 0.5351, 0.8604], ["Cu", "1a", 0.2507, 0.6935, 0.5466], ["Cu", "1a", 0.5864, 0.0325, 0.8596], ["Cu", "1a", 0.7495, 0.1988, 0.5487], ["Ga", "1a", 0.3828, 0.8066, 0.1944], ["Ga", "1a", 0.8873, 0.443, 0.1952], ["O", "1a", 0.0323, 0.752, 0.1992], ["O", "1a", 0.0501, 0.3639, 0.0581], ["O", "1a", 0.3483, 0.7795, 0.8538], ["O", "1a", 0.3449, 0.2887, 0.8337], ["O", "1a", 0.3922, 0.8638, 0.3414], ["O", "1a", 0.4702, 0.9634, 0.5635], ["O", "1a", 0.5322, 0.4767, 0.5331], ["O", "1a", 0.5352, 0.4937, 0.1954], ["O", "1a", 0.5463, 0.0125, 0.0579], ["O", "1a", 0.8503, 0.7955, 0.85], ["O", "1a", 0.8411, 0.3003, 0.8411], ["O", "1a", 0.884, 0.2379, 0.3415], ["O", "1a", 0.9771, 0.9218, 0.5567], ["O", "1a", 1.0223, 0.4141, 0.5596]], "relaxed_in": "r²SCAN+U (U = 3 eV on Cu)", "starting_structure": "a calculated one from the Materials Project"}, "values": {"sites": {"Ca1": {"Vzz_1e21_V_per_m2": -1.48, "asymmetry": 0.23, "isotope": "43Ca", "quadrupole_coupling_size_MHz": 1.46, "highest_NQR_line_MHz": 0.31}, "Ca2": {"Vzz_1e21_V_per_m2": -2.05, "asymmetry": 0.6, "isotope": "43Ca", "quadrupole_coupling_size_MHz": 2.02, "highest_NQR_line_MHz": 0.417}, "Ca3": {"Vzz_1e21_V_per_m2": -1.21, "asymmetry": 0.38, "isotope": "43Ca", "quadrupole_coupling_size_MHz": 1.19, "highest_NQR_line_MHz": 0.252}, "Ca4": {"Vzz_1e21_V_per_m2": 2.36, "asymmetry": 0.95, "isotope": "43Ca", "quadrupole_coupling_size_MHz": 2.33, "highest_NQR_line_MHz": 0.45}, "La1": {"Vzz_1e21_V_per_m2": -10.6, "asymmetry": 0.38, "isotope": "139La", "quadrupole_coupling_size_MHz": 52.6, "highest_NQR_line_MHz": 11.1}, "La2": {"Vzz_1e21_V_per_m2": -13.8, "asymmetry": 0.28, "isotope": "139La", "quadrupole_coupling_size_MHz": 68.5, "highest_NQR_line_MHz": 14.6}, "Cu1": {"Vzz_1e21_V_per_m2": -10.9, "asymmetry": 0.08, "Vzz_axis": "at 83° to its shortest bond (to O)", "isotope": "63Cu", "quadrupole_coupling_size_MHz": 58.0, "highest_NQR_line_MHz": 29.0}, "Cu2": {"Vzz_1e21_V_per_m2": -9.55, "asymmetry": 0.12, "Vzz_axis": "at 84° to its shortest bond (to O)", "isotope": "63Cu", "quadrupole_coupling_size_MHz": 50.8, "highest_NQR_line_MHz": 25.5}, "Cu3": {"Vzz_1e21_V_per_m2": -10.9, "asymmetry": 0.1, "Vzz_axis": "at 85° to its shortest bond (to O)", "isotope": "63Cu", "quadrupole_coupling_size_MHz": 58.2, "highest_NQR_line_MHz": 29.2}, "Cu4": {"Vzz_1e21_V_per_m2": -9.58, "asymmetry": 0.16, "Vzz_axis": "at 86° to its shortest bond (to O)", "isotope": "63Cu", "quadrupole_coupling_size_MHz": 51.0, "highest_NQR_line_MHz": 25.6}, "Ga1": {"Vzz_1e21_V_per_m2": -8.9, "asymmetry": 0.4, "isotope": "69Ga", "quadrupole_coupling_size_MHz": 36.8, "highest_NQR_line_MHz": 18.9}, "Ga2": {"Vzz_1e21_V_per_m2": -8.61, "asymmetry": 0.34, "isotope": "69Ga", "quadrupole_coupling_size_MHz": 35.6, "highest_NQR_line_MHz": 18.1}, "O1": {"Vzz_1e21_V_per_m2": 6.71, "asymmetry": 0.49, "isotope": "17O", "quadrupole_coupling_size_MHz": 4.16, "highest_NQR_line_MHz": 1.2}, "O2": {"Vzz_1e21_V_per_m2": 6.33, "asymmetry": 0.32, "isotope": "17O", "quadrupole_coupling_size_MHz": 3.92, "highest_NQR_line_MHz": 1.15}, "O3": {"Vzz_1e21_V_per_m2": 9.78, "asymmetry": 0.3, "isotope": "17O", "quadrupole_coupling_size_MHz": 6.05, "highest_NQR_line_MHz": 1.78}, "O4": {"Vzz_1e21_V_per_m2": 9.36, "asymmetry": 0.34, "isotope": "17O", "quadrupole_coupling_size_MHz": 5.79, "highest_NQR_line_MHz": 1.7}, "O5": {"Vzz_1e21_V_per_m2": 5.46, "asymmetry": 0.3, "isotope": "17O", "quadrupole_coupling_size_MHz": 3.38, "highest_NQR_line_MHz": 0.996}, "O6": {"Vzz_1e21_V_per_m2": 9.35, "asymmetry": 0.3, "isotope": "17O", "quadrupole_coupling_size_MHz": 5.79, "highest_NQR_line_MHz": 1.71}, "O7": {"Vzz_1e21_V_per_m2": 9.5, "asymmetry": 0.24, "isotope": "17O", "quadrupole_coupling_size_MHz": 5.88, "highest_NQR_line_MHz": 1.75}, "O8": {"Vzz_1e21_V_per_m2": 6.67, "asymmetry": 0.51, "isotope": "17O", "quadrupole_coupling_size_MHz": 4.13, "highest_NQR_line_MHz": 1.18}, "O9": {"Vzz_1e21_V_per_m2": 6.34, "asymmetry": 0.31, "isotope": "17O", "quadrupole_coupling_size_MHz": 3.93, "highest_NQR_line_MHz": 1.16}, "O10": {"Vzz_1e21_V_per_m2": 9.73, "asymmetry": 0.35, "isotope": "17O", "quadrupole_coupling_size_MHz": 6.02, "highest_NQR_line_MHz": 1.77}, "O11": {"Vzz_1e21_V_per_m2": 9.56, "asymmetry": 0.22, "isotope": "17O", "quadrupole_coupling_size_MHz": 5.92, "highest_NQR_line_MHz": 1.76}, "O12": {"Vzz_1e21_V_per_m2": 5.56, "asymmetry": 0.29, "isotope": "17O", "quadrupole_coupling_size_MHz": 3.44, "highest_NQR_line_MHz": 1.02}, "O13": {"Vzz_1e21_V_per_m2": 9.69, "asymmetry": 0.27, "isotope": "17O", "quadrupole_coupling_size_MHz": 6.0, "highest_NQR_line_MHz": 1.78}, "O14": {"Vzz_1e21_V_per_m2": 9.63, "asymmetry": 0.26, "isotope": "17O", "quadrupole_coupling_size_MHz": 5.96, "highest_NQR_line_MHz": 1.77}}}, "ground_state": {"method": "r²SCAN+U", "program": "dft", "energy_above_hull_meV_per_atom": 40, "magnetic_order": "ferrimagnetic"}, "notes_on_the_results": {"notes": ["By Löwdin's projections, Cu1's d orbitals hold 9.32 electrons, and dxy + dx²−y² − (dxz + dyz)/2 − dz² is −0.55, with z along the axis of Vzz; Cu3's d orbitals hold 9.32 electrons, and dxy + dx²−y² − (dxz + dyz)/2 − dz² is −0.55, with z along the axis of Vzz; Cu4's d orbitals hold 9.32 electrons, and dxy + dx²−y² − (dxz + dyz)/2 − dz² is −0.54, with z along the axis of Vzz. These counts move charge from anions to cations, so they compare only between sites with like neighbours, and to about 0.03 electron. A positive imbalance makes Vzz more positive, but uneven p orbitals, which aren't counted, often outweigh it.", "Where the asymmetry is near 1, Vzz's sign and axis say little.", "The remaining notes are on the crystal's structure and ground state.", "Its opposed Cu moments are equal, as in an antiferromagnet, and it counts as ferrimagnetic only because no symmetry relates their sites.", "The electrons with a U may settle in several states, and this is the lowest that a search found in this cell."]}, "run_times": {"this_property": ["r²SCAN+U single point with electric field gradients (26 atoms, 168 k-points, spin-polarised): 3.9 min on 16 vCPUs (AMD EPYC).", "r²SCAN+U single point (26 atoms, 168 k-points, spin-polarised): 3.6 min on 16 vCPUs (AMD EPYC).", "Together these used 2.0 vCPU-hours."]}}